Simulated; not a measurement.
{"series": "Core levels after adsorption of EtI on the metals, nitrides and oxides that meet in selective deposition", "what_changes": "the surface", "about": "These values are gathered from the members' own records, and the series may have further members that aren't given here. A pair of members is compared in the methods that have both. The methods disagree on it if two put it in opposite orders, each by more than any stated margin, and it's otherwise too close to tell if one is within that margin. Signs are counted likewise. A percentage is null where the mean size is within the margin. Agreement between methods doesn't show that they're right.", "quantities": [{"quantity": "I 3d5/2 binding energy from the Fermi level, in eV", "methods_and_checks": ["Plane-wave PAW DFT in VASP 6.6.1, as the difference of total energies with and without a core hole, corrected on a surface for the hole's periodic images. Each functional takes the same structure, which r²SCAN+rVV10 in our DFT code relaxed, mostly from a learned potential's proposal. Each element's binding energies are tied to one measured line, so the functionals' agreement on their size shows little, and it's their changes between members that test them. The runs have a frozen core, and on our test molecules r²SCAN's 2p shifts of Al, Si, P and S were on average 6 to 7% larger than all-electron PySCF's, by up to 0.6 eV, and some metals' were off by as large a share or more. A small shift whose initial- and final-state parts nearly cancel can be off by a larger one. A member with unlike atoms of an element gives the sort that its note names. Unless the quantity names an element, that atom can be of another element from one member to the next, as the one that binds comes first. Outside metals each face has its own zero, its vacuum level, so a change of binding energy between faces includes that of their potentials, and spectra wouldn't show it as it stands. Members can differ in their site and coverage, and their own records have the known errors."], "members": [{"member": "bare Cu(111)", "note": "3d5/2 of I in EtI, bonded to C, and to 2 Cu of the surface; its sort is unchecked against measurements", "r²SCAN": 620.47, "RPBE": 620.45, "PBEsol": 620.41}, {"member": "bare Co(0001)", "note": "3d5/2 of I in EtI, bonded to C, and to 2 Co of the surface; its sort is unchecked against measurements", "r²SCAN": 620.62, "RPBE": 620.56, "PBEsol": 620.53}, {"member": "bare Ru(0001)", "note": "3d5/2 of I in EtI, bonded to C, and to 3 Ru of the surface; its sort is unchecked against measurements", "r²SCAN": 620.66, "RPBE": 620.64, "PBEsol": 620.62}, {"member": "Ru(0001), with a quarter layer of O in hcp hollows (2×2)", "note": "3d5/2 of I in EtI, bonded to C, and to Ru of the surface; its sort is unchecked against measurements", "r²SCAN": 620.27, "RPBE": 620.29, "PBEsol": 620.24}, {"member": "bare Mo(110)", "note": "3d5/2 of I in EtI, bonded to C, and to 3 Mo of the surface; its sort is unchecked against measurements", "r²SCAN": 620.62, "RPBE": 620.62, "PBEsol": 620.6}, {"member": "Mo(110), with half a layer of O in threefold hollows (2×1)", "note": "3d5/2 of I in EtI, bonded to C, and to 2 Mo of the surface; its sort is unchecked against measurements", "r²SCAN": 620.54, "RPBE": 620.54, "PBEsol": 620.51}, {"member": "bare W(110)", "note": "3d5/2 of I in EtI, bonded to C, and to 2 W of the surface; its sort is unchecked against measurements", "r²SCAN": 620.8, "RPBE": 620.8, "PBEsol": 620.78}, {"member": "bare TiN(100)", "note": "3d5/2 of I in EtI, bonded to C, and to Ti of the surface; its sort is unchecked against measurements", "r²SCAN": 620.78, "RPBE": 620.72, "PBEsol": 620.74}], "agreement": {"margin": 0.1, "all methods": {"on_each_member's_sign": {"agree": 8, "disagree": 0}, "on_each_pair's_order": {"agree": 18, "disagree": 0, "too_close_to_tell": 10}}, "RPBE against r²SCAN": {"on_each_member's_sign": {"agree": 8, "disagree": 0}, "on_each_pair's_order": {"agree": 18, "disagree": 0, "too_close_to_tell": 10}, "mean_difference": -0.0175, "mean_absolute_difference_as_percent_of_the_mean_size": 0.0, "mean_absolute_difference_in_changes_between_members_as_percent_of_their_mean_size": 16.7}, "PBEsol against r²SCAN": {"on_each_member's_sign": {"agree": 8, "disagree": 0}, "on_each_pair's_order": {"agree": 21, "disagree": 0, "too_close_to_tell": 7}, "mean_difference": -0.0412, "mean_absolute_difference_as_percent_of_the_mean_size": 0.0, "mean_absolute_difference_in_changes_between_members_as_percent_of_their_mean_size": 13.0}}}, {"quantity": "shift from free EtI's I bonded to C, in eV", "methods_and_checks": ["Plane-wave PAW DFT in VASP 6.6.1, as the difference of total energies with and without a core hole, corrected on a surface for the hole's periodic images. Each functional takes the same structure, which r²SCAN+rVV10 in our DFT code relaxed, mostly from a learned potential's proposal. Each element's binding energies are tied to one measured line, so the functionals' agreement on their size shows little, and it's their changes between members that test them. The runs have a frozen core, and on our test molecules r²SCAN's 2p shifts of Al, Si, P and S were on average 6 to 7% larger than all-electron PySCF's, by up to 0.6 eV, and some metals' were off by as large a share or more. A small shift whose initial- and final-state parts nearly cancel can be off by a larger one. A member with unlike atoms of an element gives the sort that its note names. Unless the quantity names an element, that atom can be of another element from one member to the next, as the one that binds comes first. Outside metals each face has its own zero, its vacuum level, so a change of binding energy between faces includes that of their potentials, and spectra wouldn't show it as it stands. Members can differ in their site and coverage, and their own records have the known errors."], "members": [{"member": "bare Cu(111)", "note": "3d5/2 of I in EtI, bonded to C, and to 2 Cu of the surface; counted from free EtI's I bonded to C; its sort is unchecked against measurements", "r²SCAN": -1.0, "RPBE": -1.29, "PBEsol": -1.06}, {"member": "bare Co(0001)", "note": "3d5/2 of I in EtI, bonded to C, and to 2 Co of the surface; counted from free EtI's I bonded to C; its sort is unchecked against measurements", "r²SCAN": -0.7, "RPBE": -1.0, "PBEsol": -0.76}, {"member": "bare Ru(0001)", "note": "3d5/2 of I in EtI, bonded to C, and to 3 Ru of the surface; counted from free EtI's I bonded to C; its sort is unchecked against measurements", "r²SCAN": -0.62, "RPBE": -0.83, "PBEsol": -0.6}, {"member": "Ru(0001), with a quarter layer of O in hcp hollows (2×2)", "note": "3d5/2 of I in EtI, bonded to C, and to Ru of the surface; counted from free EtI's I bonded to C; its sort is unchecked against measurements", "r²SCAN": -0.85, "RPBE": -1.04, "PBEsol": -0.85}, {"member": "bare Mo(110)", "note": "3d5/2 of I in EtI, bonded to C, and to 3 Mo of the surface; counted from free EtI's I bonded to C; its sort is unchecked against measurements", "r²SCAN": -1.07, "RPBE": -1.28, "PBEsol": -1.05}, {"member": "Mo(110), with half a layer of O in threefold hollows (2×1)", "note": "3d5/2 of I in EtI, bonded to C, and to 2 Mo of the surface; counted from free EtI's I bonded to C; its sort is unchecked against measurements", "r²SCAN": -0.69, "RPBE": -0.91, "PBEsol": -0.73}, {"member": "bare W(110)", "note": "3d5/2 of I in EtI, bonded to C, and to 2 W of the surface; counted from free EtI's I bonded to C; its sort is unchecked against measurements", "r²SCAN": -0.61, "RPBE": -0.86, "PBEsol": -0.7}, {"member": "bare TiN(100)", "note": "3d5/2 of I in EtI, bonded to C, and to Ti of the surface; counted from free EtI's I bonded to C; its sort is unchecked against measurements", "r²SCAN": -2.84, "RPBE": -3.0, "PBEsol": -2.74}, {"member": "hydroxylated monoclinic HfO₂(-111), with 2.3 terminal OH and 2.3 bridging OH per nm²", "note": "3d5/2 of I in EtI, bonded to C, and to Hf of the surface; counted from free EtI's I bonded to C; its sort is unchecked against measurements", "r²SCAN": -0.34, "HSE06": -0.32, "PBEsol": -0.4}, {"member": "amorphous SiO₂ with 4.1 OH per nm²", "note": "3d5/2 of I in EtI (which has no bond to the surface), bonded to C; counted from free EtI's I bonded to C; its sort is unchecked against measurements", "r²SCAN": -0.2, "HSE06": -0.22, "PBEsol": -0.24}], "agreement": {"margin": 0.1, "all methods": {"on_each_member's_sign": {"agree": 10, "disagree": 0}, "on_each_pair's_order": {"agree": 36, "disagree": 0, "too_close_to_tell": 9}}, "PBEsol against r²SCAN": {"on_each_member's_sign": {"agree": 10, "disagree": 0}, "on_each_pair's_order": {"agree": 37, "disagree": 0, "too_close_to_tell": 8}, "mean_difference": -0.021, "mean_absolute_difference_as_percent_of_the_mean_size": 5.5, "mean_absolute_difference_in_changes_between_members_as_percent_of_their_mean_size": 9.0}, "RPBE against r²SCAN": {"on_each_member's_sign": {"agree": 8, "disagree": 0}, "on_each_pair's_order": {"agree": 20, "disagree": 0, "too_close_to_tell": 8}, "mean_difference": -0.229, "mean_absolute_difference_as_percent_of_the_mean_size": 21.8, "mean_absolute_difference_in_changes_between_members_as_percent_of_their_mean_size": 8.5}, "HSE06 against r²SCAN": {"on_each_member's_sign": {"agree": 2, "disagree": 0}, "on_each_pair's_order": {"agree": 0, "disagree": 0, "too_close_to_tell": 1}, "mean_difference": 0.0, "mean_absolute_difference_as_percent_of_the_mean_size": 7.4, "mean_absolute_difference_in_changes_between_members_as_percent_of_their_mean_size": 28.6}}}, {"quantity": "C 1s binding energy from the Fermi level, in eV", "methods_and_checks": ["Plane-wave PAW DFT in VASP 6.6.1, as the difference of total energies with and without a core hole, corrected on a surface for the hole's periodic images. Each functional takes the same structure, which r²SCAN+rVV10 in our DFT code relaxed, mostly from a learned potential's proposal. Each element's binding energies are tied to one measured line, so the functionals' agreement on their size shows little, and it's their changes between members that test them. The runs have a frozen core, and on our test molecules r²SCAN's 2p shifts of Al, Si, P and S were on average 6 to 7% larger than all-electron PySCF's, by up to 0.6 eV, and some metals' were off by as large a share or more. A small shift whose initial- and final-state parts nearly cancel can be off by a larger one. A member with unlike atoms of an element gives the sort that its note names. Unless the quantity names an element, that atom can be of another element from one member to the next, as the one that binds comes first. Outside metals each face has its own zero, its vacuum level, so a change of binding energy between faces includes that of their potentials, and spectra wouldn't show it as it stands. Members can differ in their site and coverage, and their own records have the known errors."], "members": [{"member": "bare Cu(111)", "note": "1s of C in EtI, bonded to 2 H, C and I; its sort is unchecked against measurements", "r²SCAN": 284.34, "RPBE": 284.31, "PBEsol": 284.39}, {"member": "bare Co(0001)", "note": "1s of C in EtI, bonded to 2 H, C and I; its sort is unchecked against measurements", "r²SCAN": 284.08, "RPBE": 284.1, "PBEsol": 284.18}, {"member": "bare Ru(0001)", "note": "1s of C in EtI, bonded to 2 H, C and I; its sort is unchecked against measurements", "r²SCAN": 283.91, "RPBE": 283.9, "PBEsol": 283.97}, {"member": "Ru(0001), with a quarter layer of O in hcp hollows (2×2)", "note": "1s of C in EtI, bonded to 2 H, C and I; its sort is unchecked against measurements", "r²SCAN": 284.49, "RPBE": 284.46, "PBEsol": 284.5}, {"member": "bare Mo(110)", "note": "1s of C in EtI, bonded to 2 H, C and I; its sort is unchecked against measurements", "r²SCAN": 283.75, "RPBE": 283.78, "PBEsol": 283.87}, {"member": "Mo(110), with half a layer of O in threefold hollows (2×1)", "note": "1s of C in EtI, bonded to 2 H, C and I; its sort is unchecked against measurements", "r²SCAN": 284.63, "RPBE": 284.59, "PBEsol": 284.65}, {"member": "bare W(110)", "note": "1s of C in EtI, bonded to 2 H, C and I; its sort is unchecked against measurements", "r²SCAN": 283.96, "RPBE": 283.97, "PBEsol": 284.05}, {"member": "bare TiN(100)", "note": "1s of C in EtI, bonded to 2 H, C and I; its sort is unchecked against measurements", "r²SCAN": 285.13, "RPBE": 285.08, "PBEsol": 285.2}], "agreement": {"margin": 0.1, "all methods": {"on_each_member's_sign": {"agree": 8, "disagree": 0}, "on_each_pair's_order": {"agree": 26, "disagree": 0, "too_close_to_tell": 2}}, "RPBE against r²SCAN": {"on_each_member's_sign": {"agree": 8, "disagree": 0}, "on_each_pair's_order": {"agree": 27, "disagree": 0, "too_close_to_tell": 1}, "mean_difference": -0.0125, "mean_absolute_difference_as_percent_of_the_mean_size": 0.0, "mean_absolute_difference_in_changes_between_members_as_percent_of_their_mean_size": 6.6}, "PBEsol against r²SCAN": {"on_each_member's_sign": {"agree": 8, "disagree": 0}, "on_each_pair's_order": {"agree": 26, "disagree": 0, "too_close_to_tell": 2}, "mean_difference": 0.065, "mean_absolute_difference_as_percent_of_the_mean_size": 0.0, "mean_absolute_difference_in_changes_between_members_as_percent_of_their_mean_size": 8.6}}}, {"quantity": "shift from free EtI's C bonded to 2 H, C and I, in eV", "methods_and_checks": ["Plane-wave PAW DFT in VASP 6.6.1, as the difference of total energies with and without a core hole, corrected on a surface for the hole's periodic images. Each functional takes the same structure, which r²SCAN+rVV10 in our DFT code relaxed, mostly from a learned potential's proposal. Each element's binding energies are tied to one measured line, so the functionals' agreement on their size shows little, and it's their changes between members that test them. The runs have a frozen core, and on our test molecules r²SCAN's 2p shifts of Al, Si, P and S were on average 6 to 7% larger than all-electron PySCF's, by up to 0.6 eV, and some metals' were off by as large a share or more. A small shift whose initial- and final-state parts nearly cancel can be off by a larger one. A member with unlike atoms of an element gives the sort that its note names. Unless the quantity names an element, that atom can be of another element from one member to the next, as the one that binds comes first. Outside metals each face has its own zero, its vacuum level, so a change of binding energy between faces includes that of their potentials, and spectra wouldn't show it as it stands. Members can differ in their site and coverage, and their own records have the known errors."], "members": [{"member": "bare Cu(111)", "note": "1s of C in EtI, bonded to 2 H, C and I; counted from free EtI's C bonded to 2 H, C and I; its sort is unchecked against measurements", "r²SCAN": -2.45, "RPBE": -2.59, "PBEsol": -2.35}, {"member": "bare Co(0001)", "note": "1s of C in EtI, bonded to 2 H, C and I; counted from free EtI's C bonded to 2 H, C and I; its sort is unchecked against measurements", "r²SCAN": -2.54, "RPBE": -2.62, "PBEsol": -2.38}, {"member": "bare Ru(0001)", "note": "1s of C in EtI, bonded to 2 H, C and I; counted from free EtI's C bonded to 2 H, C and I; its sort is unchecked against measurements", "r²SCAN": -2.68, "RPBE": -2.74, "PBEsol": -2.52}, {"member": "Ru(0001), with a quarter layer of O in hcp hollows (2×2)", "note": "1s of C in EtI, bonded to 2 H, C and I; counted from free EtI's C bonded to 2 H, C and I; its sort is unchecked against measurements", "r²SCAN": -1.93, "RPBE": -2.03, "PBEsol": -1.86}, {"member": "bare Mo(110)", "note": "1s of C in EtI, bonded to 2 H, C and I; counted from free EtI's C bonded to 2 H, C and I; its sort is unchecked against measurements", "r²SCAN": -3.26, "RPBE": -3.28, "PBEsol": -3.05}, {"member": "Mo(110), with half a layer of O in threefold hollows (2×1)", "note": "1s of C in EtI, bonded to 2 H, C and I; counted from free EtI's C bonded to 2 H, C and I; its sort is unchecked against measurements", "r²SCAN": -1.91, "RPBE": -2.02, "PBEsol": -1.85}, {"member": "bare W(110)", "note": "1s of C in EtI, bonded to 2 H, C and I; counted from free EtI's C bonded to 2 H, C and I; its sort is unchecked against measurements", "r²SCAN": -2.76, "RPBE": -2.86, "PBEsol": -2.7}, {"member": "bare TiN(100)", "note": "1s of C in EtI, bonded to 2 H, C and I; counted from free EtI's C bonded to 2 H, C and I; its sort is unchecked against measurements", "r²SCAN": -3.8, "RPBE": -3.8, "PBEsol": -3.56}, {"member": "hydroxylated monoclinic HfO₂(-111), with 2.3 terminal OH and 2.3 bridging OH per nm²", "note": "1s of C in EtI, bonded to 2 H, C and I; counted from free EtI's C bonded to 2 H, C and I; its sort is unchecked against measurements", "r²SCAN": -0.83, "HSE06": -0.77, "PBEsol": -0.91}, {"member": "amorphous SiO₂ with 4.1 OH per nm²", "note": "1s of C in EtI (which has no bond to the surface), bonded to 2 H, C and I; counted from free EtI's C bonded to 2 H, C and I; its sort is unchecked against measurements", "r²SCAN": -0.6, "HSE06": -0.59, "PBEsol": -0.66}], "agreement": {"margin": 0.1, "all methods": {"on_each_member's_sign": {"agree": 10, "disagree": 0}, "on_each_pair's_order": {"agree": 42, "disagree": 0, "too_close_to_tell": 3}}, "PBEsol against r²SCAN": {"on_each_member's_sign": {"agree": 10, "disagree": 0}, "on_each_pair's_order": {"agree": 42, "disagree": 0, "too_close_to_tell": 3}, "mean_difference": 0.092, "mean_absolute_difference_as_percent_of_the_mean_size": 5.3, "mean_absolute_difference_in_changes_between_members_as_percent_of_their_mean_size": 10.7}, "RPBE against r²SCAN": {"on_each_member's_sign": {"agree": 8, "disagree": 0}, "on_each_pair's_order": {"agree": 25, "disagree": 0, "too_close_to_tell": 3}, "mean_difference": -0.0762, "mean_absolute_difference_as_percent_of_the_mean_size": 2.9, "mean_absolute_difference_in_changes_between_members_as_percent_of_their_mean_size": 7.5}, "HSE06 against r²SCAN": {"on_each_member's_sign": {"agree": 2, "disagree": 0}, "on_each_pair's_order": {"agree": 1, "disagree": 0}, "mean_difference": 0.035, "mean_absolute_difference_as_percent_of_the_mean_size": 4.9, "mean_absolute_difference_in_changes_between_members_as_percent_of_their_mean_size": 21.7}}}, {"quantity": "shift from free EtI's C bonded to 3 H and C, in eV", "methods_and_checks": ["Plane-wave PAW DFT in VASP 6.6.1, as the difference of total energies with and without a core hole, corrected on a surface for the hole's periodic images. Each functional takes the same structure, which r²SCAN+rVV10 in our DFT code relaxed, mostly from a learned potential's proposal. Each element's binding energies are tied to one measured line, so the functionals' agreement on their size shows little, and it's their changes between members that test them. The runs have a frozen core, and on our test molecules r²SCAN's 2p shifts of Al, Si, P and S were on average 6 to 7% larger than all-electron PySCF's, by up to 0.6 eV, and some metals' were off by as large a share or more. A small shift whose initial- and final-state parts nearly cancel can be off by a larger one. A member with unlike atoms of an element gives the sort that its note names. Unless the quantity names an element, that atom can be of another element from one member to the next, as the one that binds comes first. Outside metals each face has its own zero, its vacuum level, so a change of binding energy between faces includes that of their potentials, and spectra wouldn't show it as it stands. Members can differ in their site and coverage, and their own records have the known errors."], "members": [{"member": "bare Cu(111)", "note": "1s of C in EtI, bonded to 3 H and C; counted from free EtI's C bonded to 3 H and C; its sort is unchecked against measurements", "r²SCAN": -1.12, "RPBE": -1.32, "PBEsol": -1.18}, {"member": "bare Co(0001)", "note": "1s of C in EtI, bonded to 3 H and C; counted from free EtI's C bonded to 3 H and C; its own record has a doubt; its sort is unchecked against measurements. With a hole in every cell the work function is under 2 eV, so the species probably draws too many electrons.", "r²SCAN": -1.03, "RPBE": -1.22, "PBEsol": -1.07}, {"member": "bare Ru(0001)", "note": "1s of C in EtI, bonded to 3 H and C; counted from free EtI's C bonded to 3 H and C; its sort is unchecked against measurements", "r²SCAN": -1.22, "RPBE": -1.35, "PBEsol": -1.2}, {"member": "Ru(0001), with a quarter layer of O in hcp hollows (2×2)", "note": "1s of C in EtI, bonded to 3 H and C; counted from free EtI's C bonded to 3 H and C; its sort is unchecked against measurements", "r²SCAN": -1.09, "RPBE": -1.19, "PBEsol": -1.1}, {"member": "bare Mo(110)", "note": "1s of C in EtI, bonded to 3 H and C; counted from free EtI's C bonded to 3 H and C; its sort is unchecked against measurements", "r²SCAN": -1.78, "RPBE": -1.92, "PBEsol": -1.75}, {"member": "Mo(110), with half a layer of O in threefold hollows (2×1)", "note": "1s of C in EtI, bonded to 3 H and C; counted from free EtI's C bonded to 3 H and C; its sort is unchecked against measurements", "r²SCAN": -0.96, "RPBE": -1.07, "PBEsol": -0.98}, {"member": "bare W(110)", "note": "1s of C in EtI, bonded to 3 H and C; counted from free EtI's C bonded to 3 H and C; its sort is unchecked against measurements", "r²SCAN": -1.28, "RPBE": -1.43, "PBEsol": -1.33}, {"member": "bare TiN(100)", "note": "1s of C in EtI, bonded to 3 H and C; counted from free EtI's C bonded to 3 H and C; its sort is unchecked against measurements", "r²SCAN": -2.09, "RPBE": -2.24, "PBEsol": -2.09}, {"member": "hydroxylated monoclinic HfO₂(-111), with 2.3 terminal OH and 2.3 bridging OH per nm²", "note": "1s of C in EtI, bonded to 3 H and C; counted from free EtI's C bonded to 3 H and C; its sort is unchecked against measurements", "r²SCAN": -0.94, "HSE06": -0.92, "PBEsol": -1.0}, {"member": "amorphous SiO₂ with 4.1 OH per nm²", "note": "1s of C in EtI (which has no bond to the surface), bonded to 3 H and C; counted from free EtI's C bonded to 3 H and C; its sort is unchecked against measurements", "r²SCAN": -0.88, "HSE06": -0.88, "PBEsol": -0.93}], "agreement": {"margin": 0.1, "all methods": {"on_each_member's_sign": {"agree": 10, "disagree": 0}, "on_each_pair's_order": {"agree": 33, "disagree": 0, "too_close_to_tell": 12}}, "PBEsol against r²SCAN": {"on_each_member's_sign": {"agree": 10, "disagree": 0}, "on_each_pair's_order": {"agree": 33, "disagree": 0, "too_close_to_tell": 12}, "mean_difference": -0.024, "mean_absolute_difference_as_percent_of_the_mean_size": 2.7, "mean_absolute_difference_in_changes_between_members_as_percent_of_their_mean_size": 9.3}, "RPBE against r²SCAN": {"on_each_member's_sign": {"agree": 8, "disagree": 0}, "on_each_pair's_order": {"agree": 22, "disagree": 0, "too_close_to_tell": 6}, "mean_difference": -0.146, "mean_absolute_difference_as_percent_of_the_mean_size": 11.1, "mean_absolute_difference_in_changes_between_members_as_percent_of_their_mean_size": 9.5}, "HSE06 against r²SCAN": {"on_each_member's_sign": {"agree": 2, "disagree": 0}, "on_each_pair's_order": {"agree": 0, "disagree": 0, "too_close_to_tell": 1}, "mean_difference": 0.01, "mean_absolute_difference_as_percent_of_the_mean_size": 1.1, "mean_absolute_difference_in_changes_between_members_as_percent_of_their_mean_size": null}}}, {"quantity": "shift from the substrate's own line, of a surface atom that the species has changed, in eV", "methods_and_checks": ["Plane-wave PAW DFT in VASP 6.6.1, as the difference of total energies with and without a core hole, corrected on a surface for the hole's periodic images. Each functional takes the same structure, which r²SCAN+rVV10 in our DFT code relaxed, mostly from a learned potential's proposal. Each element's binding energies are tied to one measured line, so the functionals' agreement on their size shows little, and it's their changes between members that test them. The runs have a frozen core, and on our test molecules r²SCAN's 2p shifts of Al, Si, P and S were on average 6 to 7% larger than all-electron PySCF's, by up to 0.6 eV, and some metals' were off by as large a share or more. A small shift whose initial- and final-state parts nearly cancel can be off by a larger one. A member with unlike atoms of an element gives the sort that its note names. Unless the quantity names an element, that atom can be of another element from one member to the next, as the one that binds comes first. Outside metals each face has its own zero, its vacuum level, so a change of binding energy between faces includes that of their potentials, and spectra wouldn't show it as it stands. Members can differ in their site and coverage, and their own records have the known errors."], "members": [{"member": "bare Cu(111)", "note": "2p3/2 of surface Cu bonded to 9 Cu, and to I of the species; its sort is unchecked against measurements", "r²SCAN": -0.1, "RPBE": -0.11, "PBEsol": -0.11}, {"member": "bare Co(0001)", "note": "2p3/2 of surface Co bonded to 9 Co, and to I of the species; its own record has a doubt; its sort is unchecked against measurements", "r²SCAN": -0.14, "RPBE": -0.17, "PBEsol": -0.19}, {"member": "bare Ru(0001)", "note": "3d5/2 of surface Ru bonded to 9 Ru, and to I of the species; its sort is unchecked against measurements", "r²SCAN": -0.31, "RPBE": -0.3, "PBEsol": -0.28}, {"member": "Ru(0001), with a quarter layer of O in hcp hollows (2×2)", "note": "3d5/2 of surface Ru bonded to 9 Ru, and to I of the species; its sort is unchecked against measurements", "r²SCAN": -0.41, "RPBE": -0.37, "PBEsol": -0.35}, {"member": "bare Mo(110)", "note": "3d5/2 of surface Mo bonded to 10 Mo, and to I of the species; its sort is unchecked against measurements", "r²SCAN": -0.17, "RPBE": -0.19, "PBEsol": -0.18}, {"member": "Mo(110), with half a layer of O in threefold hollows (2×1)", "note": "3d5/2 of surface Mo bonded to O and 10 Mo, and to I of the species; its sort is unchecked against measurements", "r²SCAN": 0.2, "RPBE": 0.15, "PBEsol": 0.16}, {"member": "bare W(110)", "note": "4f7/2 of surface W bonded to 10 W, and to I of the species; its sort is unchecked against measurements", "r²SCAN": -0.2, "RPBE": -0.19, "PBEsol": -0.18}, {"member": "bare TiN(100)", "note": "2p3/2 of surface Ti bonded to 5 N, and to I of the species; its sort is unchecked against measurements", "r²SCAN": 0.09, "RPBE": 0.06, "PBEsol": 0.06}, {"member": "hydroxylated monoclinic HfO₂(-111), with 2.3 terminal OH and 2.3 bridging OH per nm²", "note": "4f7/2 of surface Hf bonded to 6 O, and to I of the species; its sort is unchecked against measurements", "r²SCAN": 0.22, "HSE06": 0.25, "PBEsol": 0.2}], "agreement": {"margin": 0.1, "all methods": {"on_each_member's_sign": {"agree": 7, "disagree": 0, "too_close_to_tell": 2}, "on_each_pair's_order": {"agree": 24, "disagree": 0, "too_close_to_tell": 12}}, "PBEsol against r²SCAN": {"on_each_member's_sign": {"agree": 7, "disagree": 0, "too_close_to_tell": 2}, "on_each_pair's_order": {"agree": 24, "disagree": 0, "too_close_to_tell": 12}, "mean_difference": -0.00556, "mean_absolute_difference_as_percent_of_the_mean_size": 14.7, "mean_absolute_difference_in_changes_between_members_as_percent_of_their_mean_size": 16.2}, "RPBE against r²SCAN": {"on_each_member's_sign": {"agree": 6, "disagree": 0, "too_close_to_tell": 2}, "on_each_pair's_order": {"agree": 20, "disagree": 0, "too_close_to_tell": 8}, "mean_difference": -0.01, "mean_absolute_difference_as_percent_of_the_mean_size": 12.3, "mean_absolute_difference_in_changes_between_members_as_percent_of_their_mean_size": 14.5}}}, {"quantity": "I 3d5/2 binding energy from the clean face's vacuum level, in eV", "methods_and_checks": ["Plane-wave PAW DFT in VASP 6.6.1, as the difference of total energies with and without a core hole, corrected on a surface for the hole's periodic images. Each functional takes the same structure, which r²SCAN+rVV10 in our DFT code relaxed, mostly from a learned potential's proposal. Each element's binding energies are tied to one measured line, so the functionals' agreement on their size shows little, and it's their changes between members that test them. The runs have a frozen core, and on our test molecules r²SCAN's 2p shifts of Al, Si, P and S were on average 6 to 7% larger than all-electron PySCF's, by up to 0.6 eV, and some metals' were off by as large a share or more. A small shift whose initial- and final-state parts nearly cancel can be off by a larger one. A member with unlike atoms of an element gives the sort that its note names. Unless the quantity names an element, that atom can be of another element from one member to the next, as the one that binds comes first. Outside metals each face has its own zero, its vacuum level, so a change of binding energy between faces includes that of their potentials, and spectra wouldn't show it as it stands. Members can differ in their site and coverage, and their own records have the known errors."], "members": [{"member": "hydroxylated monoclinic HfO₂(-111), with 2.3 terminal OH and 2.3 bridging OH per nm²", "note": "3d5/2 of I in EtI, bonded to C, and to Hf of the surface; its sort is unchecked against measurements", "r²SCAN": 625.99, "HSE06": 626.03, "PBEsol": 625.99}, {"member": "amorphous SiO₂ with 4.1 OH per nm²", "note": "3d5/2 of I in EtI (which has no bond to the surface), bonded to C; its sort is unchecked against measurements", "r²SCAN": 626.13, "HSE06": 626.14, "PBEsol": 626.15}], "agreement": {"margin": 0.1, "all methods": {"on_each_member's_sign": {"agree": 2, "disagree": 0}, "on_each_pair's_order": {"agree": 1, "disagree": 0}}, "HSE06 against r²SCAN": {"on_each_member's_sign": {"agree": 2, "disagree": 0}, "on_each_pair's_order": {"agree": 1, "disagree": 0}, "mean_difference": 0.025, "mean_absolute_difference_as_percent_of_the_mean_size": 0.0, "mean_absolute_difference_in_changes_between_members_as_percent_of_their_mean_size": 21.4}, "PBEsol against r²SCAN": {"on_each_member's_sign": {"agree": 2, "disagree": 0}, "on_each_pair's_order": {"agree": 1, "disagree": 0}, "mean_difference": 0.01, "mean_absolute_difference_as_percent_of_the_mean_size": 0.0, "mean_absolute_difference_in_changes_between_members_as_percent_of_their_mean_size": 14.3}}}, {"quantity": "C 1s binding energy from the clean face's vacuum level, in eV", "methods_and_checks": ["Plane-wave PAW DFT in VASP 6.6.1, as the difference of total energies with and without a core hole, corrected on a surface for the hole's periodic images. Each functional takes the same structure, which r²SCAN+rVV10 in our DFT code relaxed, mostly from a learned potential's proposal. Each element's binding energies are tied to one measured line, so the functionals' agreement on their size shows little, and it's their changes between members that test them. The runs have a frozen core, and on our test molecules r²SCAN's 2p shifts of Al, Si, P and S were on average 6 to 7% larger than all-electron PySCF's, by up to 0.6 eV, and some metals' were off by as large a share or more. A small shift whose initial- and final-state parts nearly cancel can be off by a larger one. A member with unlike atoms of an element gives the sort that its note names. Unless the quantity names an element, that atom can be of another element from one member to the next, as the one that binds comes first. Outside metals each face has its own zero, its vacuum level, so a change of binding energy between faces includes that of their potentials, and spectra wouldn't show it as it stands. Members can differ in their site and coverage, and their own records have the known errors."], "members": [{"member": "hydroxylated monoclinic HfO₂(-111), with 2.3 terminal OH and 2.3 bridging OH per nm²", "note": "1s of C in EtI, bonded to 2 H, C and I; its sort is unchecked against measurements", "r²SCAN": 290.81, "HSE06": 290.89, "PBEsol": 290.76}, {"member": "amorphous SiO₂ with 4.1 OH per nm²", "note": "1s of C in EtI (which has no bond to the surface), bonded to 2 H, C and I; its sort is unchecked against measurements", "r²SCAN": 291.03, "HSE06": 291.07, "PBEsol": 291.0}], "agreement": {"margin": 0.1, "all methods": {"on_each_member's_sign": {"agree": 2, "disagree": 0}, "on_each_pair's_order": {"agree": 1, "disagree": 0}}, "HSE06 against r²SCAN": {"on_each_member's_sign": {"agree": 2, "disagree": 0}, "on_each_pair's_order": {"agree": 1, "disagree": 0}, "mean_difference": 0.06, "mean_absolute_difference_as_percent_of_the_mean_size": 0.0, "mean_absolute_difference_in_changes_between_members_as_percent_of_their_mean_size": 18.2}, "PBEsol against r²SCAN": {"on_each_member's_sign": {"agree": 2, "disagree": 0}, "on_each_pair's_order": {"agree": 1, "disagree": 0}, "mean_difference": -0.04, "mean_absolute_difference_as_percent_of_the_mean_size": 0.0, "mean_absolute_difference_in_changes_between_members_as_percent_of_their_mean_size": 9.1}}}]}